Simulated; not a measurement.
{"formula": "BaGe2P2", "space_group": "P4_2mc", "property": "elastic stiffness", "method": {"name": "r²SCAN, from the stresses under strains of about 1% with the atoms relaxed, at 0 K", "program": "dft", "known_error": "In our tests of r²SCAN on semiconductors and insulators without moments, the bulk modulus was typically 6% from the measured one (167 crystals), and the shear modulus 4%, mostly too high (57)."}, "notes": ["The constants are the independent ones, in Voigt's notation, with x along a and y in the plane of a and b.", "The first three moduli are a polycrystal's, as Hill's means of Reuss's and Voigt's bounds, and they give the sound speeds and the Debye temperature. The hydrostatic bulk modulus is a single crystal's, in the limit of zero pressure. The minimum conductivity is Cahill's estimate of what vibrations alone would carry in the same solid fully disordered, at high temperature, and isn't the crystal's.", "An elastically stable crystal can still have unstable vibrations."], "structure": {"cell": {"a": 7.66, "c": 8.54}, "sites": [["Ba", "2a", 0, 0, 0], ["Ba", "2c", 0, 0.5, 0.0287], ["Ge", "4e", 0.1666, 0.5, 0.6174], ["Ge", "4e", 0.3321, 0.5, 0.369], ["P", "8f", 0.2349, 0.2503, 0.7588]], "relaxed_in": "r²SCAN", "starting_structure": "a measured one from the Crystallography Open Database"}, "values": {"bulk_modulus_GPa": 53.8, "shear_modulus_GPa": 34.7, "young_modulus_GPa": 85.6, "poisson_ratio": 0.23, "elastically_stable": true, "elastic_constants_GPa": {"C11": 113, "C12": 17.6, "C13": 30.7, "C33": 101, "C44": 34.8, "C66": 24.9}, "density_g_per_cm3": 4.57, "hydrostatic_bulk_modulus_GPa": 53.8, "bulk_modulus_bounds_GPa": [53.8, 53.8], "shear_modulus_bounds_GPa": [33.9, 35.4], "universal_anisotropy_index": 0.21, "bulk_over_shear_modulus": 1.55, "young_moduli_along_x_y_z_GPa": [103, 103, 86.4], "linear_compressibilities_along_x_y_z_per_TPa": [6.23, 6.23, 6.12], "longitudinal_sound_speed_km_per_s": 4.68, "transverse_sound_speed_km_per_s": 2.76, "mean_sound_speed_km_per_s": 3.05, "debye_temperature_K": 311, "minimum_lattice_thermal_conductivity_W_per_m_K": 0.66}, "measured": ["Measured: density 4.6 g/cm³ (single crystal, measured density)."], "ground_state": {"method": "r²SCAN", "program": "dft", "energy_above_hull_meV_per_atom": 0, "magnetic_order": "none"}, "notes_on_the_results": {"notes": ["The remaining notes are on the crystal's structure and ground state.", "At its size, the gap in r²SCAN is typically 20 to 40% too narrow, by our tests, and can be under half the real one."]}, "run_times": {"this_property": ["r²SCAN relaxation in a fixed cell for the elastic constants, 3 runs (20 atoms, 108 k-points): from 57 s (3 steps) to 6.3 min (6 steps) on 4 vCPUs, summing to 8.7 min.", "r²SCAN relaxation in a fixed cell for the elastic constants, 2 runs (20 atoms, 108 k-points, 5 steps): 5 s each on one H100 GPU.", "Together these used 35 vCPU-minutes and 10 s of an H100."]}}